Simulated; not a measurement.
{"material": "Co(0001) on Ru-ended RuSi(111) (caesium chloride structure)", "family": "metal films on ceramics with which they would react", "design": {"metal": "Co(0001)", "substrate": "RuSi(111):Ru"}, "interface": "Co(0001) on Ru-ended RuSi(111) (caesium chloride structure)", "metal_structure": "hcp", "model": "A clean film on a clean face, at 0 K. It is strained to a common cell with at least six of its atoms to a layer, and never to a smaller one or a multiple of that, even where the two lattices match, so it usually meets the face at many different sites. The work of adhesion is the work to part them, or twice the metal's surface energy if that is less. The contact angle follows from it by the Young–Dupré equation.", "method": "r²SCAN+rVV10 with PAW at 450 eV, in the DFT code. The learned potential PET-MAD searched for the face's reconstruction and the film's placing, and DFT relaxed the lowest that it found, with the ceramic's lower half held and the film's outer layers rigid. There is no dipole correction. Each material's crystal and surface energy, and an insulator's band edges, were calculated once beforehand, and aren't among this design's timed runs.", "check_against_measurements": {"summary": "This method failed its check. On 45 pairs that would react, changes in the work of adhesion were 1.3 J/m² from those of liquid drops, mostly read at second hand, where 0.45 was allowed and predicting none gives 0.94. Under half of the large changes had the right sign. The drops' works were divided by 0.78, for temperature. A real drop lies on the products of its reaction, while this film lies on the unreacted crystal. The angle was not scored, and the height and any barrier are unchecked.", "properties": {}}, "warnings": ["This face's ending names its highest atoms, or an ionic crystal's highest cation, which needn't make up its whole outer plane.", "The pair was screened for reactions by a potential with no spin, which can miss this metal's."], "work_of_adhesion_J_per_m2": 3.58, "work_to_part_J_per_m2": 3.58, "work_to_part_before_sides_relax_J_per_m2": 4.32, "work_to_part_by_PET_MAD_J_per_m2": 3.89, "given_back_as_sides_relax_J_per_m2": {"film": 0.26, "ceramic": 0.49}, "contact_angle_degrees": 66, "metal_surface_energy_J_per_m2": 2.55, "ceramic_surface_energy_mean_of_both_faces_J_per_m2": 2.55, "first_layer_above_highest_ceramic_atom_angstrom": 1.98, "first_layer_to_nearest_ceramic_atom": {"Co–Ru": {"least_angstrom": 2.4, "mean_angstrom": 2.53, "film_atoms": 19, "film_atoms_near_the_least": 18, "near_means_within_angstrom": 0.35}, "Co–Si": {"least_angstrom": 2.41, "mean_angstrom": 2.68, "film_atoms": 19, "film_atoms_near_the_least": 15, "near_means_within_angstrom": 0.35}}, "in_the_top_angstrom_of_a_cell_of_the_bare_face": "1 Ru and 1 Si", "area_angstrom2": 102.5, "film_principal_strains": [0.0129, 0.0129], "angle_as_laid_between_film_shortest_in_plane_bond_and_face_shortest_repeat_degrees": 17.5, "k_mesh": [3, 3, 1], "crystals": ["RuSi is indexed in Pm-3m, with a = 2.908 Å, as DFT relaxed it. It started from the Materials Project's entry mp-381, which PET-MAD relaxed first."], "structure_relaxed_by_PET_MAD": {"cell_angstrom": [[-10.282, 3.562, 0.0], [2.056, -10.685, 0.0], [0.0, 0.0, 26.142]], "elements": ["Ru", "Ru", "Ru", "Ru", "Ru", "Ru", "Ru", "Si", "Si", "Si", "Si", "Si", "Si", "Si", "Ru", "Ru", "Ru", "Ru", "Ru", "Ru", "Ru", "Si", "Si", "Si", "Si", "Si", "Si", "Si", "Ru", "Ru", "Ru", "Ru", "Ru", "Ru", "Ru", "Si", "Si", "Si", "Si", "Si", "Si", "Si", "Ru", "Ru", "Ru", "Ru", "Ru", "Ru", "Ru", "Si", "Si", "Si", "Si", "Si", "Si", "Si", "Ru", "Ru", "Ru", "Ru", "Ru", "Ru", "Ru", "Si", "Si", "Si", "Si", "Si", "Si", "Si", "Co", "Co", "Co", "Co", "Co", "Co", "Co", "Co", "Co", "Co", "Co", "Co", "Co", "Co", "Co", "Co", "Co", "Co", "Co", "Co", "Co", "Co", "Co", "Co", "Co", "Co", "Co", "Co", "Co", "Co", "Co", "Co", "Co", "Co", "Co", "Co", "Co", "Co", "Co", "Co", "Co", "Co", "Co", "Co", "Co", "Co", "Co", "Co", "Co", "Co", "Co", "Co", "Co", "Co", "Co", "Co", "Co", "Co", "Co", "Co", "Co", "Co", "Co", "Co", "Co", "Co", "Co", "Co", "Co", "Co", "Co", "Co", "Co", "Co", "Co", "Co"], "positions_angstrom": [[0.17, -9.556, 12.829], [-2.185, -6.059, 12.829], [-4.108, -2.379, 12.802], [-6.69, -5.908, 12.781], [-8.254, -2.207, 12.83], [0.237, -2.85, 12.777], [-5.877, 1.622, 12.779], [-4.524, -6.757, 12.727], [-6.236, -3.476, 12.639], [-7.697, 0.172, 12.719], [0.006, -7.126, 12.809], [-2.097, -3.673, 12.644], [-3.996, 0.013, 12.644], [-0.107, -0.546, 12.717], [-1.859, -8.354, 11.174], [-4.231, -4.772, 11.24], [-6.124, -1.073, 11.239], [-8.288, -4.562, 11.174], [-0.134, -4.904, 11.176], [-1.978, -1.281, 11.24], [-8.224, 2.372, 11.329], [0.082, -9.544, 10.442], [-2.136, -5.988, 10.442], [-4.112, -2.376, 10.433], [-6.202, -5.929, 10.434], [-8.228, -2.283, 10.443], [0.011, -2.406, 10.432], [-6.144, 1.213, 10.432], [-4.123, -7.148, 9.568], [-6.171, -3.521, 9.557], [-8.242, 0.019, 9.571], [0.001, -7.124, 9.461], [-2.09, -3.586, 9.557], [-4.075, -0.018, 9.554], [0.026, 0.003, 9.57], [-2.056, -8.311, 8.771], [-4.113, -4.749, 8.771], [-6.169, -1.187, 8.771], [-8.225, -4.749, 8.771], [0.0, -4.749, 8.771], [-2.056, -1.187, 8.771], [-8.225, 2.374, 8.771], [0.0, -9.498, 7.965], [-2.056, -5.936, 7.965], [-4.113, -2.374, 7.965], [-6.169, -5.936, 7.965], [-8.225, -2.374, 7.965], [0.0, -2.374, 7.965], [-6.169, 1.187, 7.965], [-4.112, -7.124, 7.002], [-6.169, -3.562, 7.002], [-8.225, -0.0, 7.002], [0.0, -7.124, 7.002], [-2.056, -3.562, 7.002], [-4.112, -0.0, 7.002], [-10.282, 3.562, 7.002], [-2.056, -8.311, 6.351], [-4.112, -4.749, 6.351], [-6.169, -1.188, 6.351], [-8.225, -4.749, 6.351], [0.0, -4.749, 6.351], [-2.056, -1.188, 6.351], [-8.225, 2.374, 6.351], [0.0, -9.498, 5.5], [-2.056, -5.936, 5.5], [-4.112, -2.375, 5.5], [-6.169, -5.936, 5.5], [-8.225, -2.375, 5.5], [0.0, -2.375, 5.5], [-6.169, 1.187, 5.5], [-12.997, 0.847, 14.833], [-13.568, -1.532, 14.812], [-11.173, -0.81, 14.65], [-8.757, -0.151, 14.759], [-11.63, -3.311, 14.904], [-9.377, -2.523, 14.904], [-6.867, -1.732, 14.81], [-12.739, -8.131, 14.834], [-12.214, -5.722, 14.651], [-9.82, -4.868, 14.905], [-7.439, -4.167, 14.653], [-15.374, 0.143, 14.832], [-10.393, -7.436, 14.81], [-8.077, -6.593, 14.76], [-5.57, -5.842, 14.873], [-8.602, -9.039, 14.87], [-6.167, -8.313, 14.258], [-13.994, -3.959, 14.764], [-4.315, -10.068, 14.87], [-13.963, -0.191, 16.739], [-14.469, -2.641, 16.733], [-12.12, -1.865, 16.72], [-9.763, -1.114, 16.718], [-12.657, -4.351, 16.719], [-10.275, -3.568, 16.8], [-7.879, -2.821, 16.719], [-15.79, 1.497, 16.74], [-13.185, -6.731, 16.721], [-10.828, -6.016, 16.72], [-8.406, -5.239, 16.718], [-6.082, -4.504, 16.722], [-11.357, -8.448, 16.739], [-8.982, -7.662, 16.731], [-6.602, -6.978, 16.667], [-11.56, 0.534, 16.721], [-7.105, -9.368, 16.667], [-4.782, -8.608, 16.668], [-7.376, -0.398, 16.731], [-12.981, 0.869, 18.638], [-13.522, -1.568, 18.638], [-11.141, -0.818, 18.638], [-8.76, -0.068, 18.638], [-11.683, -3.255, 18.638], [-9.302, -2.506, 18.638], [-6.92, -1.756, 18.638], [-12.765, -8.129, 18.638], [-12.224, -5.692, 18.638], [-9.843, -4.942, 18.638], [-7.462, -4.193, 18.638], [-15.362, 0.119, 18.638], [-10.384, -7.379, 18.638], [-8.003, -6.63, 18.638], [-5.622, -5.88, 18.638], [-8.544, -9.066, 18.638], [-6.163, -8.317, 18.638], [-14.064, -4.005, 18.638], [-4.323, -10.004, 18.638], [-13.955, -0.194, 20.642], [-14.497, -2.63, 20.642], [-12.116, -1.881, 20.642], [-9.734, -1.131, 20.642], [-12.657, -4.318, 20.642], [-10.276, -3.568, 20.642], [-7.895, -2.818, 20.642], [-15.795, 1.494, 20.642], [-13.198, -6.754, 20.642], [-10.817, -6.005, 20.642], [-8.436, -5.255, 20.642], [-6.055, -4.505, 20.642], [-11.358, -8.442, 20.642], [-8.977, -7.692, 20.642], [-6.596, -6.942, 20.642], [-11.574, 0.556, 20.642], [-7.137, -9.379, 20.642], [-4.756, -8.629, 20.642], [-7.353, -0.381, 20.642]]}, "structure_relaxed_by_DFT": {"cell_angstrom": [[-10.282, 3.562, 0.0], [2.056, -10.685, 0.0], [0.0, 0.0, 26.142]], "elements": ["Ru", "Ru", "Ru", "Ru", "Ru", "Ru", "Ru", "Si", "Si", "Si", "Si", "Si", "Si", "Si", "Ru", "Ru", "Ru", "Ru", "Ru", "Ru", "Ru", "Si", "Si", "Si", "Si", "Si", "Si", "Si", "Ru", "Ru", "Ru", "Ru", "Ru", "Ru", "Ru", "Si", "Si", "Si", "Si", "Si", "Si", "Si", "Ru", "Ru", "Ru", "Ru", "Ru", "Ru", "Ru", "Si", "Si", "Si", "Si", "Si", "Si", "Si", "Ru", "Ru", "Ru", "Ru", "Ru", "Ru", "Ru", "Si", "Si", "Si", "Si", "Si", "Si", "Si", "Co", "Co", "Co", "Co", "Co", "Co", "Co", "Co", "Co", "Co", "Co", "Co", "Co", "Co", "Co", "Co", "Co", "Co", "Co", "Co", "Co", "Co", "Co", "Co", "Co", "Co", "Co", "Co", "Co", "Co", "Co", "Co", "Co", "Co", "Co", "Co", "Co", "Co", "Co", "Co", "Co", "Co", "Co", "Co", "Co", "Co", "Co", "Co", "Co", "Co", "Co", "Co", "Co", "Co", "Co", "Co", "Co", "Co", "Co", "Co", "Co", "Co", "Co", "Co", "Co", "Co", "Co", "Co", "Co", "Co", "Co", "Co", "Co", "Co", "Co", "Co"], "positions_angstrom": [[0.246, -9.529, 12.815], [-2.2, -6.134, 12.815], [-4.113, -2.373, 12.824], [-6.598, -5.858, 12.787], [-8.318, -2.145, 12.816], [0.149, -2.786, 12.789], [-5.885, 1.526, 12.788], [-4.498, -6.84, 12.633], [-6.288, -3.405, 12.452], [-7.79, 0.201, 12.621], [0.005, -7.124, 12.609], [-2.134, -3.744, 12.454], [-3.917, 0.028, 12.455], [-0.046, -0.474, 12.624], [-1.857, -8.381, 11.155], [-4.19, -4.77, 11.215], [-6.147, -1.105, 11.214], [-8.264, -4.542, 11.155], [-0.157, -4.884, 11.155], [-1.998, -1.246, 11.214], [-8.226, 2.373, 11.306], [0.088, -9.526, 10.41], [-2.122, -5.998, 10.41], [-4.112, -2.374, 10.427], [-6.205, -5.92, 10.423], [-8.245, -2.285, 10.411], [0.006, -2.414, 10.424], [-6.136, 1.212, 10.423], [-4.12, -7.155, 9.555], [-6.155, -3.528, 9.553], [-8.248, 0.023, 9.554], [0.0, -7.123, 9.434], [-2.092, -3.567, 9.552], [-4.09, -0.029, 9.552], [0.032, 0.009, 9.555], [-2.056, -8.311, 8.771], [-4.113, -4.749, 8.771], [-6.169, -1.187, 8.771], [-8.225, -4.749, 8.771], [0.0, -4.749, 8.771], [-2.056, -1.187, 8.771], [-8.225, 2.374, 8.771], [0.0, -9.498, 7.965], [-2.056, -5.936, 7.965], [-4.113, -2.374, 7.965], [-6.169, -5.936, 7.965], [-8.225, -2.374, 7.965], [0.0, -2.374, 7.965], [-6.169, 1.187, 7.965], [-4.112, -7.124, 7.002], [-6.169, -3.562, 7.002], [-8.225, -0.0, 7.002], [0.0, -7.124, 7.002], [-2.056, -3.562, 7.002], [-4.112, -0.0, 7.002], [-10.282, 3.562, 7.002], [-2.056, -8.311, 6.351], [-4.112, -4.749, 6.351], [-6.169, -1.188, 6.351], [-8.225, -4.749, 6.351], [0.0, -4.749, 6.351], [-2.056, -1.188, 6.351], [-8.225, 2.374, 6.351], [0.0, -9.498, 5.5], [-2.056, -5.936, 5.5], [-4.112, -2.375, 5.5], [-6.169, -5.936, 5.5], [-8.225, -2.375, 5.5], [0.0, -2.375, 5.5], [-6.169, 1.187, 5.5], [-12.943, 0.838, 14.83], [-13.568, -1.529, 14.826], [-11.152, -0.824, 14.636], [-8.76, -0.143, 14.801], [-11.622, -3.278, 14.944], [-9.358, -2.537, 14.944], [-6.868, -1.726, 14.824], [-12.751, -8.07, 14.832], [-12.208, -5.688, 14.636], [-9.848, -4.869, 14.944], [-7.467, -4.17, 14.637], [-15.413, 0.11, 14.831], [-10.389, -7.428, 14.826], [-8.07, -6.583, 14.804], [-5.572, -5.912, 14.958], [-8.538, -8.997, 14.959], [-6.169, -8.306, 14.28], [-13.996, -3.964, 14.806], [-4.38, -10.023, 14.956], [-13.971, -0.175, 16.786], [-14.457, -2.625, 16.825], [-12.114, -1.847, 16.757], [-9.756, -1.102, 16.774], [-12.663, -4.342, 16.775], [-10.275, -3.561, 16.902], [-7.87, -2.825, 16.757], [-15.775, 1.509, 16.786], [-13.196, -6.726, 16.789], [-10.84, -6.012, 16.757], [-8.403, -5.24, 16.774], [-6.073, -4.507, 16.788], [-11.358, -8.456, 16.787], [-8.993, -7.65, 16.825], [-6.612, -6.98, 16.738], [-11.556, 0.55, 16.788], [-7.089, -9.365, 16.738], [-4.784, -8.588, 16.741], [-7.372, -0.406, 16.824], [-12.98, 0.875, 18.82], [-13.521, -1.562, 18.82], [-11.14, -0.812, 18.82], [-8.759, -0.062, 18.82], [-11.681, -3.249, 18.82], [-9.3, -2.499, 18.82], [-6.919, -1.749, 18.82], [-12.764, -8.123, 18.82], [-12.222, -5.686, 18.82], [-9.842, -4.936, 18.82], [-7.46, -4.186, 18.82], [-15.361, 0.125, 18.82], [-10.383, -7.373, 18.82], [-8.002, -6.623, 18.82], [-5.62, -5.874, 18.82], [-8.543, -9.06, 18.82], [-6.162, -8.31, 18.82], [-14.062, -3.999, 18.82], [-4.322, -9.998, 18.82], [-13.954, -0.187, 20.824], [-14.495, -2.624, 20.824], [-12.114, -1.874, 20.824], [-9.733, -1.125, 20.824], [-12.656, -4.311, 20.824], [-10.274, -3.562, 20.824], [-7.893, -2.812, 20.824], [-15.794, 1.5, 20.824], [-13.197, -6.748, 20.824], [-10.816, -5.998, 20.824], [-8.434, -5.249, 20.824], [-6.054, -4.499, 20.824], [-11.357, -8.436, 20.824], [-8.976, -7.686, 20.824], [-6.595, -6.936, 20.824], [-11.573, 0.562, 20.824], [-7.136, -9.373, 20.824], [-4.755, -8.623, 20.824], [-7.352, -0.375, 20.824]]}, "notes_on_the_results": {"warnings": ["By PET-MAD's energies of known phases, these two would react, by 0.14 eV an atom. This is their contact before any new phase has grown."]}, "run_times": ["search of a film's placings with PET-MAD (146 atoms): 124 s on 16 vCPUs (AMD EPYC).", "r²SCAN+rVV10 relaxation of a slab (146 atoms): 670 s on 60 vCPUs (Intel Xeon).", "r²SCAN+rVV10 relaxation of a slab, 5 runs (70 to 76 atoms): 78 to 2,471 s each on 16 vCPUs (AMD EPYC, Intel Xeon)."]}